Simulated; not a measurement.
{"formula": "RbPHSe3", "space_group": "C2/m", "property": "relaxed structure and formation energy", "method": {"name": "r²SCAN+rVV10", "program": "dft"}, "notes": ["A learned potential took the relaxation's first steps, and DFT finished it. No distortion of lower symmetry was looked for, except any that an order of spins or orbitals brings, so the crystal may be unstable against one.", "The hull is built from a list of measured and predicted phases of these elements, in the same method. Most of those were relaxed by a learned potential and then loosely by DFT, which in a few left the potential's cell as it was.", "A label such as Se1 counts that element's sites, in the structure's order.", "Our list of phases has no other structure of this formula, so none was compared.", "The gap in r²SCAN+rVV10 is typically 20 to 30% too narrow, by our tests."], "structure": {"cell": {"a": 12.679, "b": 7.364, "c": 6.853, "beta": 102.93}, "sites": [["Rb", "4i", 0.1932, 0, 0.7028], ["P", "4i", 0.4763, 0, 0.3304], ["H", "4g", 0, 0.2638, 0], ["Se", "4i", 0.3039, 0, 0.2323], ["Se", "8j", 0.058, 0.2518, 0.2585]], "relaxed_in": "r²SCAN+rVV10", "before_relaxation": {"source": "a calculated one from the Alexandria database", "space_group": "C2/m", "cell": {"a": 13.048, "b": 7.547, "c": 7.099, "beta": 104.59}, "sites": [["Rb", "4i", 0.201, 0, 0.7049], ["P", "4i", 0.4713, 0, 0.333], ["H", "4g", 0, 0.2749, 0], ["Se", "4i", 0.3004, 0, 0.2427], ["Se", "8j", 0.0485, 0.2552, 0.257]]}}, "values": {"formation_energy_eV_per_atom": -0.536, "energy_above_hull_meV_per_atom": 2, "cohesive_energy_eV_per_atom": 3.01, "band_gap_eV": 1.4, "gap_is_direct": false, "least_direct_gap_eV": 1.41, "density_g_per_cm3": 3.77, "volume_Å3_per_atom": 25.99, "magnetic_order": "none", "dimensions_of_bonding": 3, "is_polar": false, "nearest_neighbours_Å": {"H–Se": 1.76, "P–Se": 2.14, "Rb–Se": 3.59}, "neighbours": {"Rb": "10 Se at 3.59 to 3.79 Å", "P": "3 Se (1 at 2.14 and 2 at 2.21 Å) and 1 P at 2.27 Å", "H": "2 Se at 1.76 Å (174° apart)", "Se1": "1 P at 2.14 Å and 4 Rb (1 at 3.59, 2 at 3.71 and 1 at 3.79 Å)", "Se2": "1 H at 1.76 Å, 1 P at 2.21 Å and 3 Rb (1 at 3.60, 1 at 3.65 and 1 at 3.75 Å)"}, "shortest_distances_of_other_pairs_Å": {"Rb–P": 4.24}, "lowest_mixture_of_other_formulas": [{"formula": "RbPSe3", "space_group": "P3_121", "share_of_atoms": 0.833, "formation_energy_eV_per_atom": -0.645, "structure_is_from": "the Materials Project"}, {"formula": "H2", "space_group": "I4/mmm", "share_of_atoms": 0.167, "formation_energy_eV_per_atom": -0.004, "structure_is_from": "the Materials Project"}], "energy_above_that_mixture_meV_per_atom": 2}, "notes_on_the_results": {"notes": ["The formation energy is relative to bcc Rb, black P (measured enthalpies usually start from red P or else from white P, which lies higher), H₂ molecules and trigonal Se.", "No moments survive from a start with parallel spins.", "The band gap is indirect, from the zone-boundary point k = (0, 0, 0.5) to Γ. The least direct gap lies at Γ. Here k is in the reciprocal axes of the conventional cell."], "on_the_method": {"known_error": "On compounds with a large volume per atom in our tests, it missed measured formation enthalpies by 0.06 eV per atom and volumes by 1.7% on average. Its competing phases and elements may have used any of our builds. Put on one zero, their energies agreed within 0.13 meV per atom in nine of ten, but about one magnetic run in fifty ended in another state."}}, "run_times": {"relaxation_and_ground_state": ["The learned potential PET-MAD, first guess at the structure, which DFT may not use (12 atoms): 24 s on 4 vCPUs (Intel Xeon).", "r²SCAN+rVV10 single point (12 atoms, 30 k-points, spin-polarised): 26 s on 4 vCPUs (Intel Xeon).", "r²SCAN+rVV10 single point (12 atoms, 135 k-points): 13 s on 16 vCPUs (Intel Xeon).", "r²SCAN+rVV10 relaxation (12 atoms, 30 k-points, 8 steps): 6 s on 16 vCPUs (AMD EPYC).", "r²SCAN+rVV10 single point with band energies (12 atoms, 30 k-points, bands at 75 k-points): 7 s on 16 vCPUs (AMD EPYC).", "r²SCAN+rVV10 single point with band energies (12 atoms, 30 k-points, bands at 22 k-points): 20 s on 4 vCPUs (Intel Xeon).", "Together these used 12 vCPU-minutes."]}}